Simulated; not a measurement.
{"formula": "Sr2GeSe4", "space_group": "Ama2", "property": "band gap under pressure", "method": {"name": "r²SCAN+rVV10, from cells of slightly less and more volume with the shape and atoms relaxed, at 0 K", "program": "dft", "known_error": "In our tests of r²SCAN on nine mostly stiff crystals without moments, the gap's dE/d ln V was on average 1.0 eV from the measured one and its dE/dP 7 meV per GPa, though a soft crystal's error per GPa can be many times that."}, "notes": ["The remaining notes are on the crystal's structure and ground state.", "The gap in r²SCAN+rVV10 is typically 20 to 30% too narrow, by our tests."], "values": {"gap_slope_with_pressure_meV_per_GPa": -35.7, "gap_slope_with_log_volume_eV": 1.18, "least_direct_gap_slope_with_log_volume_eV": 1.18, "hydrostatic_bulk_modulus_GPa": 33.0}, "structure": {"cell": {"a": 10.277, "b": 10.537, "c": 7.426}, "sites": [["Sr", "4a", 0, 0, 0], ["Sr", "4b", 0.25, 0.1921, 0.4456], ["Ge", "4b", 0.25, 0.2749, 0.9635], ["Se", "4b", 0.25, 0.0763, 0.8119], ["Se", "4b", 0.25, 0.4312, 0.7342], ["Se", "8c", 0.0605, 0.2828, 0.1435]], "relaxed_in": "r²SCAN+rVV10", "starting_structure": "a measured one from the Crystallography Open Database"}, "ground_state": {"method": "r²SCAN+rVV10", "program": "dft", "energy_above_hull_meV_per_atom": 0, "band_gap_eV": 2.12, "magnetic_order": "none"}, "notes_on_the_results": {"notes": ["With 2% less and more volume (steps of 0.02 in ln V), and the shape and atoms relaxed, the pressure changes by +0.69 and −0.63 GPa, which is a bulk modulus of 33.0 GPa. Each 1% of volume changes a by 0.34%, b by 0.47% and c by 0.19%.", "The r²SCAN+rVV10 gap changes by −24 meV when squeezed and by +23 meV when stretched, so dE/d ln V is 1.18 eV and dE/dP is −35.7 meV per GPa.", "The gap stays direct, so the least direct gap has nearly the same slope."]}, "run_times": {"this_property": ["r²SCAN+rVV10 relaxation in a fixed cell, 6 runs (14 atoms, 96 k-points): from 19 s (3 steps) to 40 s (5 steps) on 16 vCPUs (AMD EPYC), summing to 2.7 min.", "r²SCAN+rVV10 single point with band energies, 3 runs (14 atoms, 32 k-points, bands at 23 k-points): 11 to 13 s each on 16 vCPUs, summing to 36 s.", "Together these used 52 vCPU-minutes."]}}